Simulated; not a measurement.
{"formula": "Ag8SiS6", "space_group": "Pna2_1", "property": "an insulator's quasiparticle gap, as photoemission measures it", "method": {"name": "G₀W₀, starting from the crystal as relaxed in r²SCAN", "program": "dft", "settings": {"start": "PBE"}, "as_run": ["G₀W₀ from PBE, by the DFT code, on the structure that r²SCAN relaxed in the DFT code, with the screening's full dependence on frequency and without spin–orbit coupling or phonons."], "by_quantity": ["band gap, least direct gap: G₀W₀ from PBE"], "in_general": "One step of many-body perturbation theory corrects a starting functional's band edges for screened exchange and correlation. Excitons, phonons and spin–orbit coupling, which usually lower absorption edges, are left out. Started from r²SCAN it averaged 0.1 eV above 24 simple solids' measured gaps, and started from HSE06 0.3, scattering by 0.2. Those tests extrapolated the basis, where this calculation takes the DFT code's correction for it, and their errors needn't hold where compact d or f levels form a band edge. The DFT code calculates the quasiparticle levels. Our own scripts extrapolate them in k-points, apply the DFT code's correction for the incomplete basis, interpolate the corrections onto the crystal's denser bands, and for heavy atoms may estimate spin–orbit coupling from its effect in r²SCAN.", "caveats": ["One step of GW depends on its start. From PBE it usually leaves gaps too narrow, most with shallow filled d levels, or where it more than doubles PBE's gap."]}, "notes": ["G₀W₀ from PBE, by the DFT code, on the structure that r²SCAN relaxed in the DFT code, with the screening's full dependence on frequency and without spin–orbit coupling or phonons."], "caution": "Some of these results are doubtful; see the notes after them.", "values": {"band_gap_by_G₀W₀_from_PBE_in_eV": 1.53, "least_direct_gap_by_G₀W₀_from_PBE_in_eV": 1.53, "excess_of_the_least_direct_gap_over_the_band_gap_by_G₀W₀_from_PBE_in_eV": 0}, "structure": {"cell": {"a": 15.084, "b": 7.463, "c": 10.571}, "sites": [["Ag", "4a", 0.0125, 0.0155, 0], ["Ag", "4a", 0.0611, 0.2333, 0.2249], ["Ag", "4a", 0.0684, 0.5717, 0.9063], ["Ag", "4a", 0.0888, 0.607, 0.5813], ["Ag", "4a", 0.1325, 0.2682, 0.7569], ["Ag", "4a", 0.2243, 1.0028, 0.9708], ["Ag", "4a", 0.2308, 0.8765, 0.5767], ["Ag", "4a", 0.2404, 0.6299, 0.7915], ["Si", "4a", 0.1233, 0.732, 0.2378], ["S", "4a", 0.0075, 0.7275, 0.1214], ["S", "4a", 0.1137, 0.8259, 0.7559], ["S", "4a", 0.1214, 0.502, 0.3589], ["S", "4a", 0.1204, 0.269, -0.0058], ["S", "4a", 0.1275, 0.9642, 0.3579], ["S", "4a", 0.236, 0.728, 0.1166]], "relaxed_in": "r²SCAN", "starting_structure": "a measured one from the Crystallography Open Database"}, "notes_on_the_results": {"notes": ["Band gap by G₀W₀: 1.53 eV, direct, at Γ.", "In PBE, G₀W₀'s two edge states lie 0.73 eV apart. With bare exact exchange in place of PBE's exchange and correlation they would lie 6.8 eV apart, so screening takes back 5.3 eV. The quasiparticles' weights Z are 0.74 at the top and 0.77 at the bottom.", "Convergence: 8 k-points, with the screening and the empty bands cut off at 100 eV, give an unconverged 1.30 eV between the final edge states. Extrapolating the mesh, from 4 and 8 points, changes that by +0.03 eV. The DFT code's own correction for the incomplete basis, taken from two further runs on that finer mesh, one without it and one with it and with the program's own choice of bands and screening cutoff, changes those states' separation by +0.20 eV. The numerical error is about ±0.25 eV, mostly from the basis. That error's share from the basis isn't measured for this crystal, but is taken as 40% of the correction, and at least 0.25 eV.", "The compact d levels of Ag converge very slowly with the basis in GW, so where they form a band edge, the gap rests on the DFT code's correction for that basis, and may be off by a few tenths of an eV. Spin–orbit coupling changes r²SCAN's gap by under 0.02 eV."], "on_the_method": {"caveats": ["The compact d levels of Ag converge very slowly with the basis in GW, so where they form a band edge, the gap rests on the DFT code's correction for that basis, and may be off by a few tenths of an eV.", "The numerical error is about ±0.25 eV, mostly from the basis. That error's share from the basis isn't measured for this crystal, but is taken as 40% of the correction, and at least 0.25 eV."], "uncertainty_of_the_calculation": {"band gap": "0.25 eV"}}}, "run_times": {"this_calculation": ["G₀W₀@PBE quasiparticle energies with their ground state (60 atoms, 2 k-points, 3,086 bands, 100 eV screening cutoff): 34 min on 16 vCPUs (AMD EPYC).", "G₀W₀@PBE quasiparticle energies with their ground state, 2 runs (60 atoms, 3,086 bands, 100 eV screening cutoff): 41 min (4 k-points) and 83 min (8 k-points) on 60 vCPUs (AMD EPYC).", "G₀W₀@PBE quasiparticle energies without the basis correction, with their ground state (60 atoms, 8 k-points, 3,086 bands, 100 eV screening cutoff): 23 min on 60 vCPUs (Intel Xeon).", "G₀W₀@PBE quasiparticle energies with the basis correction, with their ground state (60 atoms, 8 k-points, 1,895 bands, 100 eV screening cutoff): 9.3 min on 60 vCPUs (Intel Xeon).", "r²SCAN single point with band energies (60 atoms, 12 k-points, bands at 1 k-point): 34 s on 16 vCPUs (AMD EPYC).", "r²SCAN+SOC single point with band energies (60 atoms, 12 k-points, with a search for the band edges over many further k-points): 3.1 min on 16 vCPUs (AMD EPYC).", "Together these used 166 vCPU-hours."]}}